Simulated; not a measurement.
{"formula": "K2CeYS4", "space_group": "P2/m", "property": "effective masses", "method": {"name": "r²SCAN+rVV10 without spin–orbit coupling or phonons, as the bare bands' conductivity masses, averaged over each edge's carriers at 300 K", "program": "The DFT code and BoltzTraP2 26.3.1", "known_error": "We have no test on magnets or on bands as narrow as its holes', whose masses depend strongly on the functional, and whose real carriers often hop as small polarons."}, "notes": ["A carrier's mass is the harmonic mean over directions.", "The distance to the next band is the least at one k-point, among the states within 0.1 eV of the edge.", "A density-of-states mass is that of one band with both spins which would hold as many carriers.", "The moments are held in their order, which a real crystal may have lost at 300 K. Another order, even of nearly the same energy, can halve or double a heavy mass.", "Values are capped at 50 mₑ. A heavier mass is only rough, and the interpolation's noise can make it far too light.", "Coordinates of k are in the reciprocal axes of the conventional cell.", "The remaining notes are on the crystal's structure and ground state.", "r²SCAN leaves the 4f electron of trivalent Ce at the Fermi level, which can make an insulator a metal. A partly filled 4f shell has several states in r²SCAN, and a calculation can end in one that is up to 0.1 eV per atom above the lowest.", "Beside the open 4f shell of trivalent Ce, Eu or Yb, the gap in r²SCAN+rVV10 usually opens at the 4f levels, and was 4 to 8 times too narrow in our tests on five oxides.", "r²SCAN+rVV10 can choose the wrong magnetic order, or give one to a crystal that really has none."], "caution": "Some of these results are doubtful; see the notes after them.", "values": {"electron_mass_mₑ": 0.81, "electron_masses_by_direction_mₑ": {"at 5° from the normal to the bc plane": 0.76, "along b": 0.79, "at 5° from c": 0.87}, "electron_density_of_states_mass_mₑ": 0.71, "effective_density_of_conduction_states_at_300_K_per_cm3": 1.5e+19, "conduction_bottom_at": "zone-boundary point k = (0.5, 0.5, −0.5)", "distance_to_the_next_conduction_band_of_its_spin_eV": 0.02, "distance_to_the_conduction_bottom_of_the_other_spin_eV": 0.08, "hole_mass_mₑ": 46, "hole_masses_by_direction_mₑ": {"along b": 16, "along c": "over 50", "normal to the bc plane": "over 50"}, "hole_density_of_states_mass_mₑ": 15, "effective_density_of_valence_states_at_300_K_per_cm3": 1.4e+21, "valence_top_at": "zone-boundary point k = (0.5, 0.5, 0)", "distance_to_the_next_valence_band_of_its_spin_eV": 2.01, "distance_to_the_valence_top_of_the_other_spin_eV": 2.04}, "structure": {"cell": {"a": 7.146, "b": 4.12, "c": 7.642, "beta": 108.1}, "sites": [["K", "1a", 0, 0, 0], ["K", "1e", 0.5, 0.5, 0], ["Ce", "1f", 0, 0.5, 0.5], ["Y", "1g", 0.5, 0, 0.5], ["S", "2m", 0.2454, 0, 0.7088], ["S", "2n", 0.273, 0.5, 0.2945]], "relaxed_in": "r²SCAN+rVV10", "starting_structure": "a calculated one from the Alexandria database"}, "ground_state": {"method": "r²SCAN+rVV10", "program": "dft", "energy_above_hull_meV_per_atom": 7, "magnetic_order": "ferromagnetic", "kind_of_order_is_decided_in_this_method": false}, "notes_on_the_results": {"notes": ["The valence band comes within 0.02 eV of its top at the zone-boundary point k = (0.5, 0.5, −0.5) too.", "Holes, whose edge lies at the zone-boundary point k = (0.5, 0.5, 0): 15.9 mₑ along b, 650 along c and 1500 normal to the bc plane, with a harmonic mean of 46.2. Their band comes within 0.02 eV of that edge at the zone-boundary point k = (0.5, 0.5, −0.5), where the gap counts as direct. Their density-of-states mass, that of one band with both spins which would hold as many carriers as all their valleys do, is 14.6 mₑ. At the edge's own wavevector, the next band of its spin lies 2.46 eV lower. Among the states within 0.1 eV of the edge, that vertical distance falls to about 2.01 eV. The other spin's edge lies about 2.04 eV lower.", "The gap of these bands, 0.69 eV, is well under HSE06's, 2.85, so their edges may be other states than the real ones, or have other shapes.", "The conduction band may be cerium's 4f, which r²SCAN misplaces.", "The remaining notes are on the crystal's structure and ground state.", "The magnetic order is undecided, since the lowest states are too close to rank with confidence."]}, "run_times": {"this_property": ["r²SCAN+rVV10 single point with band energies, 6 runs (8 atoms, 200 k-points, spin-polarised): from 50 s (bands at 1 k-point) to 72 s (bands at 75 k-points) on 16 vCPUs (Intel Xeon), summing to 5.8 min.", "BoltzTraP2, band interpolation and Boltzmann transport (8 atoms, 8 bands, 574 irreducible k-points): 6 s on 4 vCPUs (Intel Xeon).", "Together these used 94 vCPU-minutes."]}}